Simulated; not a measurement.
{"formula": "Ta3Fe8Pt", "space_group": "R3m", "property": "plasma frequency and Fermi velocity", "method": {"name": "r²SCAN", "program": "The DFT code and BoltzTraP2 26.3.1", "known_error": "In our tests on 28 metals, its plasma frequencies missed the measured ones by 13% in the median and were mostly too high, most of all in the magnets Fe and FeSn, at 1.7 and 2.6 times the measured."}, "notes": ["BoltzTraP2 interpolated the bands from 396 irreducible k-points. The sums over the Fermi surface are at 300 K, without spin–orbit coupling. The plasma frequency is Drude's, unscreened. All electrons are taken to have one mean free path λ, which isn't calculated. Correlations that make electrons heavier are left out.", "These are the figures of the magnetic order that is given, and can change much with that order.", "The remaining notes are on the crystal's structure and ground state.", "r²SCAN puts the magnetic metals Cr, Fe and Co too low in energy beside many of their compounds, so one that has been made can seem unstable, most of all where that element is among its competing phases.", "r²SCAN can give a metal moments that are too large, or that the real one lacks, and can choose the wrong order."], "values": {"plasma_frequency_eV": 2.64, "rms_fermi_velocity_1e5_m_per_s": 2.17, "resistivity_times_mean_free_path_1e-16_ohm_m2": 17.2, "lowest_plasma_frequency_eV": 2.19, "highest_plasma_frequency_eV": 2.83, "resistivity_times_mean_free_path_along_best_axis_1e-16_ohm_m2": 14.9, "resistivity_times_mean_free_path_along_worst_axis_1e-16_ohm_m2": 25.0, "spin_polarisation_of_current_percent": 32}, "structure": {"cell": {"a": 4.814, "c": 23.626}, "sites": [["Ta", "3a", 0, 0, 0], ["Ta", "3a", 0, 0, 0.1268], ["Ta", "3a", 0, 0, 0.5074], ["Fe", "3a", 0, 0, 0.3157], ["Fe", "3a", 0, 0, 0.8146], ["Fe", "9b", 0.1651, 0.8349, 0.3988], ["Fe", "9b", 0.1673, 0.8327, 0.8982], ["Pt", "3a", 0, 0, 0.629]], "relaxed_in": "r²SCAN", "starting_structure": "a guess, made by putting other elements into another crystal's structure, and relaxing or resizing it with learned potentials"}, "ground_state": {"method": "r²SCAN", "program": "dft", "energy_above_hull_meV_per_atom": 12, "magnetic_order": "ferrimagnetic"}, "notes_on_the_results": {"notes": ["The plasma frequency is 2.83 eV in the ab plane and 2.19 along c, with a root mean square of 2.64.", "The resistivity times λ is 14.9 × 10⁻¹⁶ Ω m² in the ab plane and 25.0 along c, with a harmonic mean of 17.2.", "The mean plasma frequency is 2.15 eV for the majority spin and 1.54 eV for the minority spin, which add in squares. In these sums the two spins have 0.31 and 0.44 states per eV and atom, with root-mean-square velocities of 2.74 and 1.65 × 10⁵ m/s. With one relaxation time, the current's spin polarisation is 32%, in favour of the majority spin."]}, "run_times": {"this_property": ["r²SCAN single point with band energies, 6 runs (12 atoms, 500 k-points, spin-polarised): from 23 s (bands at 58 k-points) to 70 s (bands at 320 k-points) on 16 vCPUs (AMD EPYC), summing to 4.5 min.", "BoltzTraP2, band interpolation and Boltzmann transport, 3 runs (12 atoms): from 5 s (17 bands, 58 irreducible k-points) to 7 s (18 bands, 396 irreducible k-points) on 4 vCPUs (AMD EPYC), summing to 17 s.", "Together these used 73 vCPU-minutes."]}}